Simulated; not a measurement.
{"series": "Capture at the levels of N_O in θ-Al₂O₃", "what_changes": "the charge", "about": "These values are gathered from the members' own records, and the series may have further members that aren't given here. A pair of members is compared in the methods that have both. The methods disagree on it if two put it in opposite orders, each by more than any stated margin, and it's otherwise too close to tell if one is within that margin. Signs are counted likewise. A percentage is null where the mean size is within the margin. Agreement between methods doesn't show that they're right.", "quantities": [{"quantity": "the level above the valence band, in eV", "methods_and_checks": ["DFT, in supercells of 120 to 224 sites, with the screened hybrid HSE06, r²SCAN with 1/ε∞ of exact exchange (DD-r²SCAN), the middle-range hybrid HISS and plain r²SCAN. Each has its own band edges and its own curves, along the line between the two charges' minima. A small v is a vacancy. HSE06's levels passed their lab check, missing 55 measured ones, mostly in Si, Ge and GaN, by 0.13 eV on average (10% of the gap), while HISS's and r²SCAN's failed it. HSE06's differences within a host missed by 0.14 eV, nearly their own mean size, its only three in oxides were about 0.4 eV too shallow, and no gate oxide or silicon nitride was checked."], "members": [{"member": "(+3/+2)", "note": "It lies on site 1 of O's 3 kinds (3 Al at a mean 1.83 Å in the crystal). Its own record has further notes. In N_O(+3), N has left its site. It's outside the gap in r²SCAN.", "HSE06": 0.43, "DD-r²SCAN": 1.34, "HISS": 0.99}, {"member": "(+1/0)", "note": "It lies on site 3 of O's 3 kinds (3 Al at a mean 1.79 Å in the crystal). Its own record has further notes.", "HSE06": 1.31, "DD-r²SCAN": 2.12, "HISS": 1.81, "r²SCAN": 0.27}]}, {"quantity": "the mean of the two charges' relaxation energies, in eV", "methods_and_checks": ["DFT, in supercells of 120 to 224 sites, with the screened hybrid HSE06, r²SCAN with 1/ε∞ of exact exchange (DD-r²SCAN), the middle-range hybrid HISS and plain r²SCAN. Each has its own band edges and its own curves, along the line between the two charges' minima. A small v is a vacancy. These missed their lab check: 20 in HSE06, mostly in GaN, were too large by 0.17 eV on average (53% of their mean), as an offset and not a factor, though changes within a host were good to 28%."], "members": [{"member": "(+3/+2)", "note": "It lies on site 1 of O's 3 kinds (3 Al at a mean 1.83 Å in the crystal). Its own record has further notes. In N_O(+3), N has left its site. In r²SCAN the relaxation energy of N_O(+3) is from a calculated point that the curves leave out, where the carrier has partly spread.", "HSE06": 3.54, "DD-r²SCAN": 3.94, "HISS": 3.97}, {"member": "(+1/0)", "note": "It lies on site 3 of O's 3 kinds (3 Al at a mean 1.79 Å in the crystal). Its own record has further notes. r²SCAN's rests on an extended curve.", "HSE06": 3.28, "DD-r²SCAN": 3.63, "HISS": 3.78, "r²SCAN": 2.72}]}, {"quantity": "the classical barrier to capturing a hole, in eV, where the level is in the gap and the curves give one under 2.5", "methods_and_checks": ["DFT, in supercells of 120 to 224 sites, with the screened hybrid HSE06, r²SCAN with 1/ε∞ of exact exchange (DD-r²SCAN), the middle-range hybrid HISS and plain r²SCAN. Each has its own band edges and its own curves, along the line between the two charges' minima. A small v is a vacancy. These missed their lab check: half of 16 in HSE06 were 0.12 to 2.3 eV where the measured activation energy is under 0.09, so a high one doesn't show that the real capture is slow."], "members": [{"member": "(+3/+2)", "note": "It lies on site 1 of O's 3 kinds (3 Al at a mean 1.83 Å in the crystal). Its own record has further notes. In N_O(+3), N has left its site."}, {"member": "(+1/0)", "note": "It lies on site 3 of O's 3 kinds (3 Al at a mean 1.79 Å in the crystal). Its own record has further notes.", "DD-r²SCAN": 0.01}]}]}